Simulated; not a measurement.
{"material": "amorphous SiO₂/largely crystalline HfO₂ with an oxide layer of 75% Te and 25% Ga", "family": "dipole layers between amorphous silica and largely crystalline hafnia", "design": {"dopant": "Ga", "codopant": "Te", "share": 75}, "added_cations_1e14_per_cm2": {"Ga": 1.81, "Te": 5.44}, "method": "Learned potentials made this structure. NEP89 quenched the two films, and PET-MAD relaxed them, and then, with every mass set to 25 u, melted the middle of the stack at 5000 K, held it at 3200 K for 4.5 ps, cooled it to 1400 K in 9 ps and then to 100 K, and relaxed it. r²SCAN at 500 eV (PAW, Γ point, dipole correction) then relaxed it for up to 12 steps, towards 0.12 eV/Å. Atoms tagged 0 stayed where the potentials put them, and those tagged 2 moved as one body. The undoped stacks' and crystalline oxides' values were calculated beforehand in the DFT code, with the same PAW files. A threshold shift is the vacuum step of a blank, which is the same stack with a layer of HfO₂, less this stack's.", "check_against_measurements": "This method missed its check: for six elements, differences between mean shifts were 0.32 V off, where 0.25 was allowed and predicting no change gives 0.44. That supports a large change's direction, and not its size. The other quantities are unchecked. No measured shift was compared for Ga. No measured shift was compared for Te.", "limits": "There is no silicon channel, gate metal or fixed charge, and the layer was put at the interface by hand. The potentials have no explicit long-range electrostatics. PET-MAD's energies favour large dipoles more than r²SCAN's do, so it probably exaggerates differences between layers. The slab's free faces can set its gap. The melt's height is fixed by an assumed volume for each oxide, which the added thickness mostly repeats.", "note": "This is one small glass. Its step scatters from glass to glass by 0.6 to 1.2 V, depending on the layer, so only the mean of many is a prediction. A state's shares are as the DFT code divides it among the atoms, and another division would give other shares.", "zero_of_the_shifts": "The blank only adds HfO₂ to HfO₂, which should shift nothing, yet its vacuum step lies 0.26 ± 0.05 V from that of the stack with no layer, for an unknown cause. So the zero of these shifts is unsure by about that much, and those from the blank were mostly more negative than the measured ones.", "threshold_shift_of_all_cells_V": {"mean": -0.64, "standard_error": 0.068, "cells": 127, "mean_from_the_stack_with_no_layer": -0.374}, "r2SCAN": {"vacuum_step_hafnia_less_silica_eV": -0.706, "slab_gap_eV": 3.006, "highest_filled_state_shares": {"O": 0.95, "Si": 0.0, "Hf": 0.05, "Te": 0.0, "Ga": 0.0}, "lowest_empty_state_shares": {"O": 0.46, "Si": 0.0, "Hf": 0.12, "Te": 0.42, "Ga": 0.0}, "threshold_shift_V": -0.44, "largest_force_left_eV_per_angstrom": 0.113, "dopants": {"Ga": {"effective_coordination_number": 4.32, "oxygen_bond_angstrom": 1.86, "share_of_its_oxygens_on_Si": 0.44, "share_of_its_oxygens_on_Hf": 0.22}, "Te": {"effective_coordination_number": 3.27, "oxygen_bond_angstrom": 1.918, "share_of_its_oxygens_on_Si": 0.35, "share_of_its_oxygens_on_Hf": 0.5}}, "Si_O_Si_bridges": 40, "oxygens_on_one_Si": 17, "O_O_bonds": 0}, "structure_from_the_learned_potentials": {"cell_angstrom": [10.5, 10.5, 30.0], "elements": "O O O O O O O O O Si O O Si Si O Si Si Si O O O O O O O Si O O O O O Si O O O O O O O O O O Si Si Si O Si O O O Si O O O Si Si O O Si Si Si O Si O Si Si O O Si O Si Si O Hf O O Hf Hf Hf O O Hf Hf O O O O Hf O O O O Hf Hf Hf Hf Hf O O O O Hf Hf O O O Hf O Hf O O O Hf Hf O O Hf O O Hf O Hf O O O Hf Hf O O O O O O Hf O O O O O O O O O O O O O O Te O Te O O Ga Te O Ga O O Te Te O O Te O O O", "tags": "01101110110101000101001000100111001000011100110111111101000100000100111121112212122111121122111111222112222212221121222222121221111122122212111111111111111111111111111", "positions_angstrom": [[2.528, 2.356, 7.962], [0.61, 5.961, 11.892], [9.407, 9.813, 11.117], [9.384, 2.866, 5.689], [7.304, 10.046, 17.264], [1.992, 3.785, 12.288], [7.412, 9.437, 12.788], [5.701, 1.542, 8.347], [4.292, 1.836, 10.465], [2.434, 8.48, 9.807], [9.777, 0.232, 5.959], [0.097, 1.924, 12.705], [1.121, 2.605, 8.736], [8.912, 9.925, 17.688], [4.651, 5.591, 5.42], [5.046, 5.304, 8.574], [5.757, 1.38, 6.735], [10.219, 9.31, 9.81], [10.267, 6.33, 7.775], [9.874, 9.898, 16.463], [6.161, 8.542, 8.077], [0.676, 4.146, 8.58], [2.532, 7.628, 11.177], [8.3, 8.687, 6.408], [2.06, 7.514, 8.56], [2.782, 2.344, 6.344], [4.691, 5.579, 15.394], [6.246, 7.569, 5.634], [6.214, 5.723, 7.542], [10.276, 7.699, 9.962], [1.318, 9.69, 9.835], [9.866, 6.552, 11.015], [2.756, 3.814, 5.656], [6.211, 10.37, 6.26], [6.137, 4.754, 12.274], [10.495, 1.789, 7.895], [9.468, 9.701, 8.414], [2.093, 6.323, 6.25], [4.251, 1.66, 6.121], [3.912, 9.077, 9.447], [1.202, 2.191, 10.299], [6.246, 8.676, 10.603], [6.706, 8.83, 6.58], [8.045, 3.649, 6.276], [5.949, 9.08, 12.141], [2.712, 1.31, 12.417], [3.29, 5.213, 6.238], [8.679, 8.643, 18.747], [9.145, 0.674, 18.657], [4.896, 6.628, 9.515], [4.292, 1.344, 12.005], [5.397, 4.004, 9.405], [0.018, 0.148, 20.978], [8.883, 7.329, 12.047], [1.117, 7.121, 7.289], [6.522, 3.208, 12.267], [1.428, 1.684, 5.695], [7.371, 4.934, 5.448], [9.78, 4.975, 8.541], [1.472, 2.317, 11.911], [6.162, 5.963, 5.937], [6.855, 2.518, 6.299], [9.676, 9.382, 6.843], [8.59, 4.231, 7.716], [10.389, 1.69, 6.263], [5.295, 8.224, 9.386], [3.717, 4.89, 7.768], [0.492, 8.458, 6.598], [8.838, 3.463, 16.41], [9.28, 5.354, 10.056], [5.578, 2.434, 9.685], [8.93, 8.936, 12.432], [3.43, 8.986, 24.58], [3.556, 4.188, 18.671], [4.091, 2.859, 19.98], [5.291, 5.404, 18.678], [1.681, 2.586, 24.15], [1.682, 7.835, 24.148], [1.139, 6.019, 16.836], [6.933, 6.545, 24.517], [1.654, 4.446, 19.179], [3.43, 5.171, 23.05], [5.181, 7.834, 24.149], [1.854, 5.054, 15.182], [0.335, 8.149, 20.659], [10.166, 4.563, 16.939], [6.58, 5.14, 20.907], [10.435, 10.421, 23.049], [8.4, 5.602, 19.149], [9.924, 9.236, 13.644], [10.429, 3.736, 24.574], [5.18, 9.301, 22.76], [10.101, 4.431, 19.063], [5.114, 1.32, 20.456], [5.301, 6.599, 20.468], [9.034, 7.157, 20.304], [4.778, 6.911, 17.094], [5.146, 7.984, 18.85], [10.432, 6.547, 24.516], [3.433, 1.296, 24.523], [1.682, 4.05, 22.758], [6.159, 1.299, 16.928], [6.655, 9.251, 19.178], [8.684, 9.305, 22.757], [1.684, 1.323, 22.568], [8.685, 6.576, 22.562], [8.681, 2.584, 24.143], [10.432, 8.988, 24.574], [8.851, 1.401, 20.466], [6.928, 3.734, 24.57], [5.178, 1.322, 22.562], [6.932, 1.295, 24.513], [6.919, 4.076, 19.127], [1.664, 6.419, 20.348], [5.181, 6.573, 22.565], [5.41, 0.384, 18.686], [5.18, 2.584, 24.144], [8.681, 4.053, 22.755], [8.687, 1.325, 22.561], [10.431, 5.17, 23.048], [1.684, 6.572, 22.565], [6.932, 10.418, 23.048], [9.898, 2.969, 20.349], [3.431, 3.737, 24.576], [2.814, 8.096, 20.298], [6.93, 5.17, 23.048], [3.431, 10.419, 23.054], [10.356, 5.555, 20.934], [4.086, 8.508, 16.149], [0.724, 7.502, 15.758], [3.515, 5.542, 20.762], [3.36, 0.094, 20.902], [1.684, 9.299, 22.756], [8.683, 7.837, 24.145], [7.067, 7.758, 20.564], [3.431, 6.545, 24.52], [10.432, 1.295, 24.52], [5.179, 4.051, 22.754], [6.971, 2.434, 20.282], [6.932, 8.986, 24.573], [6.917, 10.46, 20.825], [3.53, 5.732, 13.012], [8.538, 3.268, 18.053], [7.758, 4.614, 15.86], [5.803, 3.01, 17.784], [4.988, 10.401, 12.199], [9.905, 3.003, 15.135], [2.993, 6.176, 17.708], [8.06, 6.476, 15.604], [3.266, 3.472, 16.835], [3.429, 4.127, 15.035], [7.805, 2.084, 15.936], [5.226, 2.37, 12.887], [0.398, 9.15, 15.174], [1.639, 9.652, 20.166], [5.142, 7.924, 12.886], [5.414, 6.144, 13.263], [7.033, 6.637, 14.104], [6.794, 7.05, 16.855], [9.107, 1.753, 13.965], [2.465, 5.591, 11.451], [1.945, 10.2, 15.259], [0.337, 6.558, 18.677], [3.725, 9.804, 14.832], [6.78, 2.479, 10.798], [4.682, 0.723, 15.693], [7.924, 2.982, 13.103]]}, "structure_after_r2SCAN": {"cell_angstrom": [10.5, 10.5, 30.0], "elements": "O O O O O O O O O Si O O Si Si O Si Si Si O O O O O O O Si O O O O O Si O O O O O O O O O O Si Si Si O Si O O O Si O O O Si Si O O Si Si Si O Si O Si Si O O Si O Si Si O Hf O O Hf Hf Hf O O Hf Hf O O O O Hf O O O O Hf Hf Hf Hf Hf O O O O Hf Hf O O O Hf O Hf O O O Hf Hf O O Hf O O Hf O Hf O O O Hf Hf O O O O O O Hf O O O O O O O O O O O O O O Te O Te O O Ga Te O Ga O O Te Te O O Te O O O", "tags": "01101110110101000101001000100111001000011100110111111101000100000100111121112212122111121122111111222112222212221121222222121221111122122212111111111111111111111111111", "positions_angstrom": [[2.528, 2.356, 7.962], [0.548, 6.0, 11.902], [9.303, 9.803, 11.078], [9.384, 2.866, 5.689], [6.931, 9.732, 17.026], [1.931, 3.779, 12.198], [7.316, 9.414, 12.781], [5.701, 1.542, 8.347], [4.252, 1.8, 10.464], [2.413, 8.501, 9.795], [9.777, 0.232, 5.959], [0.028, 1.921, 12.664], [1.121, 2.605, 8.736], [8.513, 9.666, 17.524], [4.651, 5.591, 5.42], [5.046, 5.304, 8.574], [5.757, 1.38, 6.735], [10.189, 9.308, 9.816], [10.267, 6.33, 7.775], [9.557, 9.706, 16.365], [6.161, 8.542, 8.077], [0.676, 4.146, 8.58], [2.495, 7.65, 11.165], [8.3, 8.687, 6.408], [2.06, 7.514, 8.56], [2.782, 2.344, 6.344], [4.49, 5.471, 15.2], [6.246, 7.569, 5.634], [6.214, 5.723, 7.542], [10.261, 7.698, 9.964], [1.284, 9.698, 9.841], [9.808, 6.555, 11.002], [2.756, 3.814, 5.656], [6.211, 10.37, 6.26], [5.927, 4.693, 12.324], [10.495, 1.789, 7.895], [9.468, 9.701, 8.414], [2.093, 6.323, 6.25], [4.251, 1.66, 6.121], [3.89, 9.09, 9.418], [1.159, 2.142, 10.274], [6.165, 8.602, 10.646], [6.706, 8.83, 6.58], [8.045, 3.649, 6.276], [5.847, 9.01, 12.18], [2.639, 1.295, 12.407], [3.29, 5.213, 6.238], [8.325, 8.38, 18.572], [8.588, 0.421, 18.51], [4.858, 6.631, 9.487], [4.225, 1.284, 11.999], [5.366, 3.995, 9.404], [-0.373, -0.109, 20.78], [8.767, 7.312, 11.982], [1.117, 7.121, 7.289], [6.418, 3.182, 12.278], [1.428, 1.684, 5.695], [7.371, 4.934, 5.448], [9.78, 4.975, 8.541], [1.41, 2.299, 11.88], [6.162, 5.963, 5.937], [6.855, 2.518, 6.299], [9.676, 9.382, 6.843], [8.59, 4.231, 7.716], [10.389, 1.69, 6.263], [5.264, 8.22, 9.374], [3.717, 4.89, 7.768], [0.492, 8.458, 6.598], [8.52, 3.211, 16.267], [9.259, 5.346, 10.042], [5.533, 2.422, 9.688], [8.817, 8.908, 12.381], [3.039, 8.714, 24.401], [3.223, 3.971, 18.47], [3.756, 2.618, 19.754], [4.96, 5.172, 18.506], [1.29, 2.313, 23.971], [1.29, 7.562, 23.969], [0.825, 5.809, 16.675], [6.542, 6.273, 24.338], [1.314, 4.202, 18.951], [3.039, 4.898, 22.871], [4.79, 7.561, 23.97], [1.609, 4.923, 14.992], [-0.047, 7.902, 20.504], [9.839, 4.367, 16.776], [6.221, 4.889, 20.733], [10.043, 10.148, 22.87], [8.056, 5.356, 18.972], [9.849, 9.226, 13.551], [10.038, 3.464, 24.395], [4.788, 9.028, 22.582], [9.768, 4.184, 18.898], [4.737, 1.063, 20.272], [4.948, 6.349, 20.304], [8.657, 6.908, 20.149], [4.459, 6.735, 16.974], [4.767, 7.773, 18.727], [10.041, 6.274, 24.337], [3.041, 1.024, 24.344], [1.29, 3.778, 22.579], [5.862, 1.052, 16.733], [6.306, 9.018, 19.009], [8.292, 9.032, 22.578], [1.292, 1.051, 22.389], [8.293, 6.303, 22.383], [8.29, 2.311, 23.964], [10.041, 8.716, 24.395], [8.46, 1.183, 20.316], [6.537, 3.462, 24.39], [4.786, 1.049, 22.383], [6.541, 1.022, 24.334], [6.572, 3.822, 18.957], [1.3, 6.178, 20.186], [4.79, 6.3, 22.386], [5.094, 0.156, 18.492], [4.788, 2.312, 23.964], [8.289, 3.781, 22.576], [8.295, 1.052, 22.382], [10.039, 4.897, 22.869], [1.292, 6.3, 22.386], [6.54, 10.146, 22.868], [9.536, 2.726, 20.188], [3.04, 3.465, 24.397], [2.406, 7.869, 20.121], [6.539, 4.898, 22.869], [3.04, 10.147, 22.875], [9.988, 5.303, 20.75], [3.834, 8.346, 16.01], [0.456, 7.334, 15.636], [3.15, 5.297, 20.557], [2.968, -0.16, 20.703], [1.293, 9.026, 22.577], [8.291, 7.564, 23.966], [6.701, 7.514, 20.394], [3.04, 6.273, 24.341], [10.04, 1.023, 24.341], [4.787, 3.779, 22.575], [6.591, 2.199, 20.124], [6.54, 8.714, 24.394], [6.507, 10.203, 20.669], [3.356, 5.773, 12.962], [8.23, 3.021, 17.901], [7.463, 4.396, 15.737], [5.508, 2.76, 17.586], [4.85, 10.308, 12.191], [9.684, 2.725, 15.099], [2.684, 5.961, 17.522], [7.846, 6.25, 15.662], [3.048, 3.355, 16.572], [3.189, 4.032, 14.796], [7.513, 1.852, 15.766], [5.188, 2.258, 12.898], [0.179, 9.018, 15.147], [1.24, 9.407, 19.974], [5.078, 7.881, 12.997], [5.281, 6.078, 13.378], [6.996, 6.519, 14.079], [6.476, 6.812, 16.784], [8.956, 1.628, 13.774], [2.369, 5.626, 11.389], [1.707, 10.057, 15.317], [0.013, 6.323, 18.504], [3.401, 9.598, 14.693], [6.718, 2.47, 10.81], [4.405, 0.514, 15.456], [7.859, 3.005, 13.057]]}, "run_times": ["melt and quench of 2 cells with the learned potential PET-MAD, 64 runs (167 atoms): 2,304 to 5,700 s each on 4 vCPUs (AMD EPYC, Intel Xeon).", "r²SCAN relaxation, 128 runs (167 atoms): 124 to 1,288 s each on 16 vCPUs (AMD EPYC, Intel Xeon).", "HSE06 single point, 3 runs (167 atoms): 437 to 602 s each on 16 vCPUs (AMD EPYC)."]}